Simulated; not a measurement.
{"formula": "LiSrAlSb2", "space_group": "P3m1", "property": "refractive index and optical absorption", "method": {"name": "r²SCAN+rVV10 by independent particles, moved to HSE06's gap, without excitons, local fields, phonons or spin–orbit coupling", "program": "dft", "known_error": "In our test on PbTe, whose gap spin–orbit coupling nearly closes, this method falsely made it a solar cell of 28% efficiency."}, "notes": ["If p, d or f levels of Sb form a band edge, spin–orbit coupling mixes them, which can shrink the spread between polarisations.", "The remaining notes are on the crystal's structure and ground state.", "The ground state's two gaps alone don't show whether spin–orbit coupling has inverted the bands.", "With spin–orbit coupling a gap in r²SCAN+rVV10 is usually too narrow, unless the bands are inverted, so it needn't be nearer the real one than the gap without."], "caution": "Some of these results are doubtful; see the notes after them.", "values": {"refractive_index_at_long_wavelengths": 3.27, "electronic_permittivity": 10.7, "refractive_index_at_589_nm": 3.87, "refractive_index_at_589_nm_by_polarisation": {"across c": 3.71, "along c": 4.18}, "birefringence_at_long_wavelengths": 0.012, "birefringence_at_589_nm": 0.471, "abbe_number": null, "onset_of_direct_absorption_at_1_per_μm_eV": 0.88, "onset_above_band_gap_eV": 0.44, "onset_of_direct_absorption_at_10_per_μm_eV": 2.19, "direct_absorption_at_589_nm_per_μm": 5.0, "efficiency_of_an_ideal_solar_cell_0.5_μm_thick_by_direct_absorption_percent": 9.2}, "structure": {"cell": {"a": 4.538, "c": 7.779}, "sites": [["Li", "1a", 0, 0, 0], ["Sr", "1b", "1/3", "2/3", 0.3409], ["Al", "1c", "2/3", "1/3", 0.7644], ["Sb", "1a", 0, 0, 0.6301], ["Sb", "1c", "2/3", "1/3", 0.0984]], "relaxed_in": "r²SCAN+rVV10", "starting_structure": "a calculated one from the Materials Project"}, "ground_state": {"method": "r²SCAN+rVV10", "program": "dft", "energy_above_hull_meV_per_atom": 41, "magnetic_order": "none"}, "notes_on_the_results": {"notes": ["Spin–orbit coupling takes much of HSE06's gap, so this spectrum, which lacks it, may be far from the real one.", "Every transition is moved up by 0.16 eV, which makes the least direct gap 0.44 eV, as in HSE06. That is also its band gap.", "The transition across r²SCAN+rVV10's least direct gap, at Γ, is allowed: its Kane energy 2|p|²/m is 1.47 eV, as a mean over polarisations (2.2 across c and 0.00 along c). That is summed over the 2 transitions within about 0.03 eV of the lowest.", "Direct absorption that is under 1 per μm, but can still matter in a thick piece, begins at the least direct gap of 0.44 eV.", "Some polarisation reaches 1 per μm at 0.52 eV, and at 1.18 eV all of them do, a spread of 0.66 eV. By axis, it is first reached at 0.52 eV across c and 1.18 eV along c.", "Up to 7 eV, the mean ε₂, smoothed by 0.1 eV, has peaks of 2.9 at 1.7 eV and 22 at 3.4 eV.", "Light of 589 nm lies above the direct gap, so the index there is the real part of a complex one, which we haven't tested and which can change fast with the wavelength. The mean index rises by 0.4540 from 656 to 486 nm, for an Abbe number of 6.4, which doesn't count, since the crystal absorbs at or near those wavelengths.", "Sunlight (AM1.5G) offers 66.8 mA/cm² above the band gap of 0.44 eV, of which a film 500 nm thick on a mirror, with no reflection at its front, absorbs 54.6. With only the radiative loss of a perfect absorber with that gap, a film's efficiency would be 9.2%.", "Spin–orbit coupling, which is left out, narrows the least direct gap by 0.22 eV, and may move the onsets by as much. The absorption at 589 nm could then be much stronger. A solar cell's efficiency could be far from this one.", "Spin–orbit coupling may invert these bands, which would make this spectrum's edge false.", "The onsets share the error of HSE06's gap. In our tests on 27 semiconductors to which it gave under 1 eV, HSE06 missed the measured gap by 0.2 eV on average.", "The remaining notes are on the crystal's structure and ground state.", "The crystal lies 41 meV per atom above another structure of this formula, one from our own calculations in space group P2/m.", "In r²SCAN+rVV10, a gap as narrow as this crystal's is often half the real one, or less."]}, "run_times": {"this_property": ["HSE06 single point with band energies, 2 runs (5 atoms, 144 k-points): 20 s (bands at 1 k-point) and 22 s (bands at 4 k-points) on 16 vCPUs (Intel Xeon).", "r²SCAN+rVV10 single point with independent-particle optics (5 atoms, 288 k-points, 54 bands, k·p interpolation between the k-points): 62 s on 4 vCPUs (Intel Xeon).", "r²SCAN+rVV10 single point with independent-particle optics (5 atoms, 288 k-points, 1 k-point for the optics, 13 empty bands): 33 s on 4 vCPUs (Intel Xeon).", "Together these used 18 vCPU-minutes."]}}